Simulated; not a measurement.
{"formula": "Zr4RuIr3", "space_group": "I4/mmm", "property": "orbital make-up of the electronic states", "method": {"name": "r²SCAN, with Löwdin's projections of the states", "program": "our DFT code", "known_error": "In our tests on 61 crystals, our DFT code and VASP agreed within 0.05 eV on a centre and 1 point on a share nine times in ten, but another choice of orbitals often changes a share by 10 to 60% of itself, and typically moves a centre by 0.1 eV, or by 0.3 for an early metal's d and 0.7 for a metal's p."}, "notes": ["Our DFT code projects the states on free atoms' orbitals, made orthogonal by Löwdin's method, and our own script averages over energy, so counts and shares are approximate.", "A shell's centre is the mean energy of the middle 80% of its filled states, over all its element's atoms, and its marks are the means around their 10% and 90% points. Its count includes its share of the bonds, so a formally empty shell has one too.", "Energies are from the Fermi level, and states are counted down to −12 eV, or −17 for Zr 4d. A shell may have gaps between its marks, so its centre is a mean and needn't be a level. Weight in a distant band can pull a mark far out, and the centre too.", "Densities of states are of both spins, and are converged to about 5%, except beside narrow peaks and in dips. Those at the Fermi level are averaged over about 0.1 eV, so beside a steep edge they take in its tail.", "The rest of the states lies in shells that aren't named, such as most elements' outer s, or in no orbital, as between the atoms. Most metals' empty p shells aren't projected on, so their neighbours' counts and shares take in part of that weight.", "These states are calculated without spin–orbit coupling, which would split Ir 5d."], "values": {"filled_shells": {"Zr 4d": {"electrons_per_atom": 2.9, "centre_eV": -3.34, "lower_mark_eV": -5.3, "upper_mark_eV": -0.8}, "Ru 4d": {"electrons_per_atom": 7.4, "centre_eV": -2.81, "lower_mark_eV": -4.6, "upper_mark_eV": -1.5}, "Ir 5d": {"electrons_per_atom": 8.0, "centre_eV": -3.49, "lower_mark_eV": -4.9, "upper_mark_eV": -1.7}}, "states_at_the_fermi_level_per_eV_per_atom": 0.59, "mean_states_per_eV_per_atom_in_ranges_from_the_fermi_level": {"−1.5 to 0 eV": 0.43, "−0.3 to 0 eV": 0.54, "0 to 0.3 eV": 0.74, "0 to 1.5 eV": 1.05}, "shares_at_the_fermi_level_percent": {"Zr 4d": 46, "Ir 5d": 28, "Ru 4d": 12, "the rest": 14}, "states_at_the_fermi_level_per_eV_per_atom_of_its_element": {"Zr 4d": 0.55, "Ru 4d": 0.56, "Ir 5d": 0.44}}, "structure": {"cell": {"a": 4.551, "c": 13.764}, "sites": [["Zr", "8g", 0, 0.5, 0.1244], ["Ru", "2a", 0, 0, 0], ["Ir", "2b", 0, 0, 0.5], ["Ir", "4e", 0, 0, 0.2353]], "relaxed_in": "r²SCAN", "starting_structure": "a calculated one from the Alexandria database"}, "ground_state": {"method": "r²SCAN", "program": "our DFT code", "energy_above_hull_meV_per_atom": 82, "magnetic_order": "none"}, "notes_on_the_results": {"notes": ["Within 1.5 eV of the Fermi level the density of states, per eV and atom and averaged over about 0.1 eV, is highest (1.31) at +0.85 eV. Within 1.5 eV of the Fermi level it is lowest (0.28) at −0.95 eV."]}, "run_times": {"this_property": ["Our DFT code, r²SCAN single point with density of states (8 atoms, 8×8×8 k-mesh, 15×15×15 k-mesh for the density of states): 24 s on 16 vCPUs (Intel Xeon)."]}}